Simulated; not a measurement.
{"formula": "AgAu4Zn10", "space_group": "R-3m", "property": "plasma frequency and Fermi velocity", "method": {"name": "r²SCAN", "program": "The DFT code and BoltzTraP2 26.3.1", "known_error": "In our tests on 28 metals, its plasma frequencies missed the measured ones by 13% in the median and were mostly too high, most of all in the magnets Fe and FeSn, at 1.7 and 2.6 times the measured."}, "notes": ["BoltzTraP2 interpolated the bands from 4743 irreducible k-points. The sums over the Fermi surface are at 300 K, without spin–orbit coupling. The plasma frequency is Drude's, unscreened. All electrons are taken to have one mean free path λ, which isn't calculated. Correlations that make electrons heavier are left out."], "values": {"plasma_frequency_eV": 8.13, "rms_fermi_velocity_1e5_m_per_s": 12.2, "resistivity_times_mean_free_path_1e-16_ohm_m2": 9.47, "lowest_plasma_frequency_eV": 7.17, "highest_plasma_frequency_eV": 8.57, "resistivity_times_mean_free_path_along_best_axis_1e-16_ohm_m2": 8.63, "resistivity_times_mean_free_path_along_worst_axis_1e-16_ohm_m2": 11.8}, "structure": {"cell": {"a": 4.425, "c": 47.763}, "sites": [["Ag", "3a", 0, 0, 0], ["Au", "6c", 0, 0, 0.2003], ["Au", "6c", 0, 0, 0.3994], ["Zn", "6c", 0, 0, 0.056], ["Zn", "6c", 0, 0, 0.1452], ["Zn", "6c", 0, 0, 0.2554], ["Zn", "6c", 0, 0, 0.3445], ["Zn", "6c", 0, 0, 0.4545]], "relaxed_in": "r²SCAN", "starting_structure": "a calculated one from the Alexandria database"}, "ground_state": {"method": "r²SCAN", "program": "dft", "energy_above_hull_meV_per_atom": 77, "magnetic_order": "none"}, "notes_on_the_results": {"notes": ["The plasma frequency is 8.57 eV in the ab plane and 7.17 along c, with a root mean square of 8.13. On their own k-mesh, these sums have 0.30 states per eV and atom at the Fermi level.", "The resistivity times λ is 8.63 × 10⁻¹⁶ Ω m² in the ab plane and 11.8 along c, with a harmonic mean of 9.47."]}, "run_times": {"this_property": ["r²SCAN single point with band energies, 23 runs (15 atoms, 196 k-points): from 5 s (bands at 33 k-points) to 77 s (bands at 527 k-points) on 16 vCPUs, summing to 15 min.", "BoltzTraP2, band interpolation and Boltzmann transport, 5 runs (15 atoms, 11 bands): from 21 s (228 irreducible k-points) to 28 s (33 irreducible k-points) on 4 vCPUs (AMD EPYC), summing to 2.1 min.", "BoltzTraP2, band interpolation and Boltzmann transport (15 atoms, 11 bands, 4,743 irreducible k-points): 96 s on 32 vCPUs (Intel Xeon).", "Together these used 5.1 vCPU-hours."]}}